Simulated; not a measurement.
{"formula": "PrOs4Sb12", "space_group": "Im-3", "property": "electron–phonon coupling and superconductivity", "method": {"name": "An attempt at harmonic phonons and their coupling to the electrons by linear response in r²SCAN, without spin–orbit coupling", "program": "our DFT code", "known_error": "In our tests, several metals that have been made had an imaginary phonon in PBEsol, and of the 48 that didn't, three had one in r²SCAN."}, "notes": ["The remaining notes are on the crystal's structure and ground state.", "Pr is calculated as trivalent, with its 4f electrons held in the core, so their moment and levels are left out. Its PAW file is pslibrary's, regenerated with an added f projector that was set by agreement with VASP.", "The ground state's values with spin–orbit coupling are our DFT code's without it, plus the changes that VASP finds in r²SCAN, since our DFT code can't add it with our PAW files that hold 4f electrons in the core."], "structure": {"cell": {"a": 9.365}, "sites": [["Pr", "2a", 0, 0, 0], ["Os", "8c", 0.25, 0.25, 0.25], ["Sb", "24g", 0, 0.1567, 0.34]], "relaxed_in": "r²SCAN", "starting_structure": "a calculated one from the Materials Project"}, "values": {"electron_phonon_coupling_lambda": null, "superconducting_temperature_without_4f_moments_K": null}, "measured": ["The measured superconducting critical temperature is 1.85 K, by resistivity and ac susceptibility, on a single crystal (Kotegawa et al., arXiv:cond-mat/0209106, 2002)."], "ground_state": {"method": "r²SCAN", "program": "our DFT code", "energy_above_hull_meV_per_atom": 0, "magnetic_order_without_4f_moments": "none"}, "notes_on_the_results": {"notes": ["No value is given. In r²SCAN it has an imaginary harmonic phonon, of 1.6i meV at q = (0.5, 0.5, 0) in the reciprocal axes of the cell that is given, which is small enough to be an error of the meshes or the functional. In that phonon, Pr has 84% of the atoms' mean square displacement and Sb 15%. Of the mean square motion between Pr and its nearest neighbours (Sb), 24% is along the bonds and the rest across them. No larger mesh was tried, by our limits on a calculation's memory and time. Spin–orbit coupling is left out, which may matter with Os.", "The remaining notes are on the crystal's structure and ground state.", "The ground state's Fermi level lies about 0.6 eV below a gap of about 0.4 eV, with 1 hole between them for every 17 atoms."]}, "run_times": {"this_property": ["Our DFT code, r²SCAN single point, 2 runs (17 atoms): 10 s (3×3×3 k-mesh) and 23 s (6×6×6 k-mesh) on 4 vCPUs (AMD EPYC).", "Our DFT code, r²SCAN relaxation (17 atoms, 5×5×5 k-mesh, 2 steps): 9 s on 16 vCPUs (AMD EPYC).", "Our DFT code, r²SCAN DFPT electron–phonon coupling with its ground state, Boltzmann resistivity and Eliashberg equations, completed despite an imaginary phonon (17 atoms, 4×4×4 k-mesh, 2×2×2 q-mesh, 10×10×10 fine k- and q-mesh): 22 min on 60 vCPUs (Intel Xeon).", "Together these used 22 vCPU-hours."]}}